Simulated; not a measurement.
{"formula": "Ce4NS3Cl3", "space_group": "Cmc2_1", "property": "a calculation that gave no result", "of": {"calculation": "the electrons' response", "settings": {"functional": "hse06"}}, "method": {"name": "the electrons' response in HSE06, for the crystal as relaxed in r²SCAN", "program": "dft"}, "notes": ["The remaining notes are on the crystal's structure and ground state.", "r²SCAN leaves the 4f electron of trivalent Ce at the Fermi level, which can make an insulator a metal. A partly filled 4f shell has several states in r²SCAN, and a calculation can end in one that is up to 0.1 eV per atom above the lowest.", "r²SCAN can choose the wrong magnetic order, or give one to a crystal that really has none."], "caution": "The crystal's structure or ground state is in some doubt; see the notes after the results.", "structure": {"cell": {"a": 9.366, "b": 16.211, "c": 6.947}, "sites": [["Ce", "4a", 0, 0.1597, 0], ["Ce", "4a", 0, 0.2983, 0.4571], ["Ce", "8b", 0.1993, 0.1021, 0.4578], ["N", "4a", 0, 0.1668, 0.3437], ["S", "4a", 0, 0.0285, 0.7285], ["S", "8b", 0.2004, 0.2333, 0.7422], ["Cl", "4a", 0, 0.3721, 0.0707], ["Cl", "8b", 0.1966, 0.4344, 0.5655]], "relaxed_in": "r²SCAN", "starting_structure": "a calculated one from the Materials Project"}, "ground_state": {"method": "r²SCAN", "program": "dft", "energy_above_hull_meV_per_atom": 0, "magnetic_order": "ferrimagnetic"}, "notes_on_the_results": {"notes": ["The electrons did not reach self-consistency.", "The remaining notes are on the crystal's structure and ground state.", "The crystal's relaxation began in space group P6_3mc with 22 atoms in the primitive cell, and didn't keep that symmetry.", "Beside the open 4f shell of trivalent Ce, the gap in r²SCAN usually opens at the 4f levels, and one of this size was typically a third of HSE06's in our tests."]}, "run_times": {"this_calculation": ["HSE06 single point, with its SCF unconverged, 2 runs (22 atoms, 24 k-points, spin-polarised): 2.8 to 5.6 min each on 16 vCPUs (AMD EPYC)."]}}